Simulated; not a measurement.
{"formula": "Cs3AsTe3", "space_group": "C2/m", "property": "relaxed structure and formation energy", "method": {"name": "r²SCAN+rVV10", "program": "dft", "known_error": "On compounds with a large volume per atom in our tests, it missed measured formation enthalpies by 0.06 eV per atom and volumes by 1.7% on average. Its competing phases and elements may have used any of our builds. Put on one zero, their energies agreed within 0.13 meV per atom in nine of ten, but about one magnetic run in fifty ended in another state."}, "notes": ["The values with spin–orbit coupling rest on a further run, with no atom moved. All the others leave it out.", "The hull is built from a list of measured and predicted phases of these elements, in the same method. Most of those were relaxed by a learned potential and then loosely by DFT, which in a few left the potential's cell as it was.", "A label such as Cs1 counts that element's sites, in the structure's order.", "The formation energy is relative to bcc Cs, grey As and trigonal Te.", "The gap in r²SCAN+rVV10 is typically 20 to 30% too narrow, by our tests."], "structure": {"cell": {"a": 10.052, "b": 14.561, "c": 9.552, "beta": 95.25}, "sites": [["Cs", "4g", 0, 0.1769, 0], ["Cs", "4h", 0, 0.2247, 0.5], ["Cs", "4i", 0.3663, 0, 0.1416], ["As", "4i", 0.2044, 0, 0.6565], ["Te", "4i", 0.0453, 0, 0.2878], ["Te", "8j", 0.19, 0.3545, 0.2104]], "relaxed_in": "r²SCAN+rVV10", "before_relaxation": {"source": "a calculated one from the Alexandria database", "space_group": "C2/m", "cell": {"a": 10.215, "b": 15.119, "c": 9.603, "beta": 96.24}, "sites": [["Cs", "4g", 0, 0.1774, 0], ["Cs", "4h", 0, 0.2222, 0.5], ["Cs", "4i", 0.3707, 0, 0.1436], ["As", "4i", 0.1979, 0, 0.6561], ["Te", "4i", 0.0499, 0, 0.2875], ["Te", "8j", 0.1916, 0.3577, 0.2132]]}}, "values": {"formation_energy_eV_per_atom": -0.891, "energy_above_hull_meV_per_atom": 60, "cohesive_energy_eV_per_atom": 2.74, "band_gap_eV": 1.46, "gap_is_direct": false, "least_direct_gap_eV": 1.5, "density_g_per_cm3": 4.09, "volume_Å3_per_atom": 49.72, "magnetic_order": "none", "formation_energy_with_spin_orbit_eV_per_atom": -0.889, "band_gap_with_spin_orbit_eV": 1.38, "least_direct_gap_with_spin_orbit_eV": 1.42, "dimensions_of_bonding": 3, "is_polar": false, "nearest_neighbours_Å": {"As–Te": 2.61, "Cs–Te": 3.63}, "neighbours": {"Cs1": "6 Te (2 at 3.70, 2 at 3.76 and 2 at 3.89 Å)", "Cs2": "6 Te (2 at 3.90, 2 at 3.98 and 2 at 4.14 Å) and 2 As at 4.07 Å", "Cs3": "5 Te (1 at 3.63, 2 at 3.89 and 2 at 3.97 Å) and 1 Cs at 3.98 Å", "As": "3 Te (1 at 2.61 and 2 at 2.64 Å) and 2 Cs at 4.07 Å", "Te1": "1 As at 2.61 Å and 5 Cs (1 at 3.63, 2 at 3.76 and 2 at 3.90 Å)", "Te2": "1 As at 2.64 Å and 6 Cs at 3.70 to 4.14 Å"}, "lowest_mixture_of_other_formulas": [{"formula": "Cs2Te2", "space_group": "Pbam", "share_of_atoms": 0.714, "formation_energy_eV_per_atom": -1.103, "structure_is_from": "the Materials Project"}, {"formula": "CsAs2Te", "space_group": "P2_1/m", "share_of_atoms": 0.286, "formation_energy_eV_per_atom": -0.573, "structure_is_by_analogy": true}], "energy_above_that_mixture_meV_per_atom": 60}, "notes_on_the_results": {"notes": ["DFT reaches this structure both by itself and after a learned potential has taken the relaxation's first steps. No distortion of lower symmetry was looked for, except any that an order of spins or orbitals brings, so the crystal may be unstable against one.", "Another structure of this formula, one built by analogy with a form of Cs₃SnTe₃, in space group C2/c, lies 52 meV per atom below the crystal. That structure has a formation energy of −0.943 eV per atom and 44.0 Å³ per atom, and is listed with 28 atoms in its primitive cell. On its own mesh of k-points, that structure's gap is 1.1 eV in r²SCAN+rVV10.", "No moments survive from a start with parallel spins.", "The band gap is indirect, from the zone-boundary point k = (0, 0, 0.5) to a point near k = (0.41, 0, 0.12). The least direct gap lies at a point near k = (0.41, 0, 0.2). Here k is in the reciprocal axes of the conventional cell."]}, "run_times": {"relaxation_and_ground_state": ["The learned potential PET-MAD, first guess at the structure, which DFT may not use (14 atoms): 16 s on 4 vCPUs (AMD EPYC).", "r²SCAN+rVV10 single point, 3 runs (14 atoms): from 10 s (8 k-points) to 23 s (18 k-points, spin-polarised) on 4 vCPUs (Intel Xeon 6975P-C), summing to 54 s.", "r²SCAN+rVV10 relaxation, 3 runs (14 atoms): from 24 s (8 k-points, 5 steps) to 3.4 min (18 k-points, 8 steps) on 4 vCPUs, summing to 4.3 min.", "r²SCAN+rVV10 single point with band energies, 3 runs (14 atoms, 18 k-points): from 30 s (bands at 28 k-points) to 46 s (bands at 22 k-points) on 4 vCPUs, summing to 1.9 min.", "r²SCAN+rVV10+SOC single point with band energies (14 atoms, 8 k-points, bands at 11 k-points): 17 s on 16 vCPUs (AMD EPYC).", "Together these used 34 vCPU-minutes."]}}